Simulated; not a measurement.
{"formula": "UP2O8Cl", "space_group": "C2/m", "property": "effective masses", "method": {"name": "r²SCAN without spin–orbit coupling or phonons, as the bare bands' conductivity masses, averaged over each edge's carriers at 300 K", "program": "The DFT code and BoltzTraP2 26.3.1"}, "notes": ["A carrier's mass is the harmonic mean over directions.", "The distance to the next band is the least at one k-point, among the states within 0.1 eV of the edge.", "The masses are averaged over magnetic domains.", "The moments are held in their order, which a real crystal may have lost at 300 K. Another order, even of nearly the same energy, can halve or double a heavy mass.", "Values are capped at 50 mₑ. A heavier mass is only rough, and the interpolation's noise can make it far too light.", "In reality an actinide's 5f bands are much changed by spin–orbit coupling and by correlation, which are left out, so the figures for any edge that is made of them are only a rough guide.", "The remaining notes are on the crystal's structure and ground state.", "A partly filled 5f shell has several states in r²SCAN, and a calculation can end in one that is up to 0.1 eV per atom above the lowest, with another gap and another ranking of the magnetic orders.", "The ground state's moments on uranium are the spins alone, without the orbital moments that spin–orbit coupling brings. The real moments on uranium, and their order, may be quite different, or they may vanish.", "r²SCAN puts the filled 5f levels of uranium too high and the empty ones too low, so the real gap may be much wider than r²SCAN's, as it was by 1.5 to 2 eV in our tests of three dioxides.", "With spin–orbit coupling a gap in r²SCAN is usually too narrow, so it needn't be nearer the real one than the gap without.", "r²SCAN can choose the wrong magnetic order, or give one to a crystal that really has none."], "caution": "Some of these results are doubtful; see the notes after them.", "structure": {"cell": {"a": 9.556, "b": 5.602, "c": 8, "beta": 106.78}, "sites": [["U", "2a", 0, 0, 0], ["P", "4i", 0.2878, 0, 0.7777], ["O", "4i", 0.1788, 0, 0.8878], ["O", "4i", 0.2124, 0, 0.5829], ["O", "8j", 0.1129, 0.2781, 0.1703], ["Cl", "2c", 0, 0, 0.5]], "relaxed_in": "r²SCAN", "starting_structure": "a calculated one from the Alexandria database"}, "values": {"electron_mass_mₑ": 5.1, "electron_masses_by_direction_mₑ": {"along a": 2.4, "along b": 6.1, "normal to the ab plane": "over 50"}, "electron_density_of_states_mass_mₑ": 7.2, "effective_density_of_conduction_states_at_300_K_per_cm3": 4.9e+20, "distance_to_the_next_conduction_band_of_its_spin_eV": 0.04, "hole_mass_mₑ": "over 50", "hole_masses_by_direction_mₑ": {"at 9° from c": 37, "along b": "over 50", "at 9° from the normal to the bc plane": "over 50"}, "hole_density_of_states_mass_mₑ": 25, "effective_density_of_valence_states_at_300_K_per_cm3": 3.2e+21, "distance_to_the_next_valence_band_of_its_spin_eV": 0.01}, "ground_state": {"method": "r²SCAN", "program": "dft", "energy_above_hull_meV_per_atom": 58, "magnetic_order": "antiferromagnetic", "kind_of_order_is_decided_in_this_method": false}, "notes_on_the_results": {"notes": ["Electrons: 2.36 mₑ along a, 6.06 along b and 260 normal to the ab plane, with a harmonic mean of 5.06. Their density-of-states mass, with all bands and valleys, is 7.21 mₑ. At the edge's own wavevector, the next band of its spin lies 0.13 eV higher. Among the states within 0.1 eV of the edge, that vertical distance falls to about 0.04 eV.", "Holes: 36.8 mₑ at 9° from c, 62 along b and 110 at 9° from the normal to the bc plane, with a harmonic mean of 57. Their density-of-states mass, with all bands and valleys, is 25.3 mₑ. At the edge's own wavevector, the next band of its spin lies 0.19 eV lower. Among the states within 0.1 eV of the edge, that vertical distance falls to about 0.01 eV.", "The gap of these bands, 1.77 eV, is well under HSE06's, 3.08, so their edges may be other states than the real ones, or have other shapes.", "The magnetic cell is twice as large as the crystal's primitive cell. That folds the bands, so the next band can be the same one, brought from another wavevector.", "The remaining notes are on the crystal's structure and ground state.", "The magnetic order is undecided, since the lowest states are too close to rank with confidence.", "The gap depends on the order: in r²SCAN and on the same k-points, another state, with a net moment of 1.0 μB per formula unit, has a gap that is 0.07 eV narrower."], "on_the_method": {"known_error": "We have no test on magnets or on bands as narrow as its electrons' and holes', whose masses depend strongly on the functional, and whose real carriers often hop as small polarons."}}, "run_times": {"this_property": ["r²SCAN single point with band energies, 6 runs (24 atoms, 120 k-points, spin-polarised): from 33 s (bands at 1 k-point) to 95 s (bands at 308 k-points) on 16 vCPUs (Intel Xeon), summing to 6.5 min.", "BoltzTraP2, band interpolation and Boltzmann transport (24 atoms, 24 bands, 447 irreducible k-points): 11 s on 4 vCPUs (AMD EPYC).", "Together these used 1.8 vCPU-hours."]}}